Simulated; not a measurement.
{"formula": "SrCaPbCl6", "space_group": "P4_2nm", "property": "band gap", "method": {"name": "HSE06, without phonons or spin–orbit coupling, but for the values that name the coupling", "program": "dft", "known_error": "In our tests on ten halides of Tl or Pb, HSE06 without spin–orbit coupling missed the measured gap by 0.3 eV on average, either way."}, "notes": ["The change that spin–orbit coupling makes to the gap is from HSE06 made self-consistent with it.", "In our tests on five halides of Tl or Pb, HSE06's gap with the coupling was 0.4 to 1.0 eV narrower than the measured one."], "values": {"band_gap_eV": 5.56, "gap_type": "direct", "valence_top_at": "R", "conduction_bottom_at": "R", "least_direct_gap_eV": 5.56, "band_gap_with_spin_orbit_eV": 4.63, "least_direct_gap_with_spin_orbit_eV": 4.63}, "structure": {"cell": {"a": 6.573, "c": 13.019}, "sites": [["Sr", "2a", 0, 0, 0], ["Ca", "2a", 0, 0, 0.3337], ["Pb", "2a", 0, 0, 0.6672], ["Cl", "4c", 0.1917, 0.1917, 0.1744], ["Cl", "4c", 0.1922, 0.1922, 0.4924], ["Cl", "4c", 0.2054, 0.2054, 0.8339]], "relaxed_in": "r²SCAN+rVV10", "starting_structure": "a calculated one from the Alexandria database"}, "ground_state": {"method": "r²SCAN+rVV10", "program": "dft", "energy_above_hull_meV_per_atom": 61, "band_gap_eV": 4.95, "band_gap_with_spin_orbit_eV": 4.02, "magnetic_order": "none"}, "run_times": {"this_property": ["HSE06 single point with band energies, 2 runs (18 atoms, 8 k-points): 18 s (bands at 1 k-point) and 36 s (bands at 6 k-points) on 16 vCPUs (Intel Xeon).", "HSE06+SOC single point with band energies (18 atoms, 8 k-points, bands at 1 k-point): 36 s on 32 vCPUs (AMD EPYC).", "Together these used 34 vCPU-minutes."]}}